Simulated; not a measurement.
{"formula": "C7H4CuNS2", "space_group": "I-4", "property": "electric field gradients and quadrupole couplings", "method": {"name": "r²SCAN+rVV10", "program": "dft", "known_error": "In our tests on 74 crystals, 83 quadrupole couplings of various elements lay typically 10% from the measured ones, and within 25% four times in five, though small ones can be far off."}, "notes": ["The gradients are for atoms at rest. Vzz is the tensor's principal value of largest size. A coupling is the size of eQVzz/h, for the isotope's tabulated quadrupole moment Q (Stone, IAEA, INDC(NDS)-0833, 2021). A site's number counts its element's sites in the structure's order.", "Our tests had no ²H, and no ¹⁴N in a molecule. Where water or a CH₃, NH₃ or NH₄ group turns, a measured coupling is an average, and can be far smaller.", "The remaining notes are on the crystal's structure and ground state.", "r²SCAN+rVV10 puts Cu's and Ag's filled d levels too high, so such a compound's gap is typically 0.6 to 1.1 eV too narrow, and can close."], "caution": "Some of these results are doubtful; see the notes after them.", "values": {"sites": {"N": {"Vzz_1e21_V_per_m2": -4.19, "asymmetry": 0.91, "isotope": "14N", "quadrupole_coupling_size_MHz": 2.07, "highest_NQR_line_MHz": 2.02}, "H1": {"Vzz_1e21_V_per_m2": 2.88, "asymmetry": 0.06, "isotope": "2H", "quadrupole_coupling_size_MHz": 0.199, "highest_NQR_line_MHz": 0.153}, "H2": {"Vzz_1e21_V_per_m2": 2.86, "asymmetry": 0.07, "isotope": "2H", "quadrupole_coupling_size_MHz": 0.198, "highest_NQR_line_MHz": 0.152}, "H3": {"Vzz_1e21_V_per_m2": 2.87, "asymmetry": 0.06, "isotope": "2H", "quadrupole_coupling_size_MHz": 0.198, "highest_NQR_line_MHz": 0.152}, "H4": {"Vzz_1e21_V_per_m2": 2.88, "asymmetry": 0.07, "isotope": "2H", "quadrupole_coupling_size_MHz": 0.199, "highest_NQR_line_MHz": 0.153}, "Cu": {"Vzz_1e21_V_per_m2": 9.95, "asymmetry": 0.5, "Vzz_axis": "at 87° to its shortest bond (to N)", "isotope": "63Cu", "quadrupole_coupling_size_MHz": 52.9, "highest_NQR_line_MHz": 27.6}, "C1": {"Vzz_1e21_V_per_m2": 2.72, "asymmetry": 0.07}, "C2": {"Vzz_1e21_V_per_m2": 2.52, "asymmetry": 0.28}, "C3": {"Vzz_1e21_V_per_m2": 2.91, "asymmetry": 0.03}, "C4": {"Vzz_1e21_V_per_m2": -2.31, "asymmetry": 0.28}, "C5": {"Vzz_1e21_V_per_m2": -1.41, "asymmetry": 0.47}, "C6": {"Vzz_1e21_V_per_m2": 2.59, "asymmetry": 0.34}, "C7": {"Vzz_1e21_V_per_m2": -2.37, "asymmetry": 0.23}, "S1": {"Vzz_1e21_V_per_m2": 19.3, "asymmetry": 0.18, "isotope": "33S", "quadrupole_coupling_size_MHz": 32.4, "highest_NQR_line_MHz": 16.3}, "S2": {"Vzz_1e21_V_per_m2": 17.5, "asymmetry": 0.76, "isotope": "33S", "quadrupole_coupling_size_MHz": 29.4, "highest_NQR_line_MHz": 16.1}}}, "structure": {"cell": {"a": 10.546, "c": 13.413}, "sites": [["N", "8g", 0.0695, 0.1322, 0.3226], ["H", "8g", 0.0334, 0.3625, 0.979], ["H", "8g", 0.1166, 0.7006, 0.2733], ["H", "8g", 0.1258, 0.5908, 0.1086], ["H", "8g", 0.2006, 0.2022, 0.0072], ["Cu", "8g", 0.0362, 0.865, 0.4444], ["C", "8g", 0.0369, 0.3121, 0.0493], ["C", "8g", 0.0491, 0.7215, 0.2146], ["C", "8g", 0.0531, 0.6611, 0.1231], ["C", "8g", 0.0479, 0.1917, 0.2325], ["C", "8g", 0.0592, 0.8291, 0.6805], ["C", "8g", 0.1321, 0.2232, 0.065], ["C", "8g", 0.1373, 0.1636, 0.1576], ["S", "8g", 0.0342, 0.2247, 0.5827], ["S", "8g", 0.0575, 0.7519, 0.795]], "relaxed_in": "r²SCAN+rVV10", "starting_structure": "a measured one from the Crystallography Open Database"}, "ground_state": {"method": "r²SCAN+rVV10", "program": "dft", "energy_above_hull_meV_per_atom": 215, "magnetic_order": "none"}, "notes_on_the_results": {"notes": ["By Löwdin's projections, Cu's d orbitals hold 9.78 electrons, and dxy + dx²−y² − (dxz + dyz)/2 − dz² is −0.04, with z along the axis of Vzz. These counts move charge from anions to cations, so they compare only between sites with like neighbours, and to about 0.03 electron. A positive imbalance makes Vzz more positive, but uneven p orbitals, which aren't counted, often outweigh it.", "Where the asymmetry is near 1, Vzz's sign and axis say little.", "The remaining notes are on the crystal's structure and ground state.", "Its volume ends 6% smaller than in the measured structure from which it began. The calculation leaves out thermal and zero-point expansion."]}, "run_times": {"this_property": ["r²SCAN+rVV10 single point with electric field gradients (60 atoms, 4×4×4 k-mesh): 30 s on 16 vCPUs (AMD EPYC).", "r²SCAN+rVV10 single point (60 atoms, 4×4×4 k-mesh): 24 s on 16 vCPUs (AMD EPYC).", "Together these used 14 vCPU-minutes."]}}